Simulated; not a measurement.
{"formula": "MoSi", "space_group": "P4/nmm", "property": "electric field gradients and quadrupole couplings", "method": {"name": "r²SCAN", "program": "dft", "known_error": "In our tests on 74 crystals, 83 quadrupole couplings of various elements lay typically 10% from the measured ones, and within 25% four times in five, though small ones can be far off."}, "notes": ["The gradients are for atoms at rest. Vzz is the tensor's principal value of largest size. A coupling is the size of eQVzz/h, for the isotope's tabulated quadrupole moment Q (Stone, IAEA, INDC(NDS)-0833, 2021)."], "caution": "Some of these results are doubtful; see the notes after them.", "values": {"sites": {"Mo": {"Vzz_1e21_V_per_m2": -1.05, "asymmetry": 0.0, "Vzz_axis": "along c (towards a neighbouring Si)", "isotope": "95Mo", "quadrupole_coupling_size_MHz": 0.561, "highest_NQR_line_MHz": 0.168}, "Si": {"Vzz_1e21_V_per_m2": -2.49, "asymmetry": 0.0}}}, "structure": {"origin_choice": 2, "cell": {"a": 3.181, "c": 5.503}, "sites": [["Mo", "2c", 0.25, 0.25, 0.1478], ["Si", "2c", 0.25, 0.25, 0.6251]], "relaxed_in": "r²SCAN", "starting_structure": "a calculated one from the Alexandria database"}, "ground_state": {"method": "r²SCAN", "program": "dft", "energy_above_hull_meV_per_atom": 57, "magnetic_order": "none"}, "notes_on_the_results": {"notes": ["By Löwdin's projections, Mo's d orbitals hold 5.46 electrons, and dxy + dx²−y² − (dxz + dyz)/2 − dz² is −0.08, with z along the axis of Vzz. These counts move charge from anions to cations, so they compare only between sites with like neighbours, and to about 0.03 electron. A positive imbalance makes Vzz more positive, but uneven p orbitals, which aren't counted, often outweigh it.", "At Si, a coarser mesh of k-points may change the gradient by up to a quarter, or by 0.04 × 10²¹ V/m² where it is small."]}, "run_times": {"this_property": ["r²SCAN single point with electric field gradients (4 atoms, 17,500 k-points): 8 s on 16 vCPUs (AMD EPYC).", "r²SCAN single point with electric field gradients (4 atoms, 6,760 k-points): 11 s on 4 vCPUs (AMD EPYC).", "r²SCAN single point (4 atoms, 3,600 k-points): 10 s on 4 vCPUs (AMD EPYC).", "Together these used 3.5 vCPU-minutes."]}}